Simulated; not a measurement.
{"formula": "Sb2TeS2", "space_group": "C2/m", "property": "refractive index and optical absorption", "method": {"name": "r²SCAN+rVV10 by independent particles, moved to HSE06's gap, without excitons, local fields, phonons or spin–orbit coupling", "program": "dft", "known_error": "In our tests on 54 crystals with direct gaps over 1.2 eV, it missed the refractive index measured below the gap by 3% on average, while Abbe numbers were about a quarter too high, and absorption near the edge was often only half the measured."}, "notes": ["Local fields would lower the index and the absorption most for light polarised perpendicular to its chains. If p, d or f levels of Sb and Te form a band edge, spin–orbit coupling mixes them, which can brighten a weak or forbidden transition, though not one that parity forbids, and can shrink the spread between polarisations.", "Coordinates of k are in the reciprocal axes of the conventional cell.", "The remaining notes are on the crystal's structure and ground state.", "Without spin–orbit coupling, a narrow gap in r²SCAN+rVV10 of a compound of Sb, Te, Hg or Tl can be too wide as well as too narrow.", "With spin–orbit coupling a gap in r²SCAN+rVV10 is usually too narrow, so it needn't be nearer the real one than the gap without."], "caution": "Some of these results are doubtful; see the notes after them.", "values": {"refractive_index_at_long_wavelengths": 3.63, "electronic_permittivity": 13.2, "refractive_index_at_589_nm": 4.37, "refractive_index_at_589_nm_by_polarisation": {"at 56° from c": 3.4, "at 25° from a": 4.65, "along b": 4.94}, "birefringence_at_long_wavelengths": 1.007, "birefringence_at_589_nm": 1.536, "abbe_number": null, "onset_of_direct_absorption_at_1_per_μm_eV": 0.94, "onset_above_band_gap_eV": 0.03, "onset_of_direct_absorption_at_10_per_μm_eV": 1.79, "direct_absorption_at_589_nm_per_μm": 22, "efficiency_of_an_ideal_solar_cell_0.5_μm_thick_by_direct_absorption_percent": 29.3}, "structure": {"cell": {"a": 20.383, "b": 3.92, "c": 8.833, "beta": 121.27}, "sites": [["Sb", "4i", 0.1386, 0, 0.3839], ["Sb", "4i", 0.3423, 0, 0.1831], ["Te", "4i", 0.2728, 0, 0.7183], ["S", "4i", 0.0875, 0, 0.8503], ["S", "4i", 0.4202, 0, 0.5122]], "relaxed_in": "r²SCAN+rVV10", "starting_structure": "a calculated one from the Alexandria database"}, "ground_state": {"method": "r²SCAN+rVV10", "program": "dft", "energy_above_hull_meV_per_atom": 115, "magnetic_order": "none"}, "notes_on_the_results": {"notes": ["Every transition is moved up by 0.28 eV, which makes the least direct gap 0.92 eV, as in HSE06. That is also its band gap, to within 0.02 eV.", "The transition across r²SCAN+rVV10's least direct gap, at a point near k = (0.27, 0, 0.37), is weak: its Kane energy 2|p|²/m is 0.41 eV, as a mean over polarisations. The first transition at that point whose mean Kane energy is 1 eV or more lies 0.84 eV higher.", "Some polarisation reaches 1 per μm at 0.92 eV, and at 1.34 eV all of them do, a spread of 0.42 eV. The first polarisation lies along b and the last at 53° from c, 90° apart.", "Up to 8 eV, the mean ε₂, smoothed by 0.1 eV, has a peak of 22 at 3.3 eV.", "Light of 589 nm lies above the direct gap, so the index there is the real part of a complex one, which we haven't tested and which can change fast with the wavelength. The mean index rises by 0.1500 from 656 to 486 nm, for an Abbe number of 22.4, which doesn't count, since the crystal absorbs at or near those wavelengths.", "Sunlight (AM1.5G) offers 52.1 mA/cm² above the band gap of 0.91 eV, of which a film 500 nm thick on a mirror, with no reflection at its front, absorbs 51.0. With only the radiative loss of a perfect absorber with that gap, a film's efficiency would be 29.3%.", "Spin–orbit coupling, which is left out, narrows the least direct gap by 0.17 eV, and may move the onsets by as much.", "The onsets share the error of HSE06's gap. In our tests on 27 semiconductors to which it gave under 1 eV, HSE06 missed the measured gap by 0.2 eV on average.", "The remaining notes are on the crystal's structure and ground state.", "The crystal's relaxation moved far from the starting structure.", "Another structure of this formula, one built by analogy with a form of Sb₂TeSe₂, in space group R3m, whose strongest bonds, judged by their lengths, form layers, lies 72 meV per atom below the crystal."]}, "run_times": {"this_property": ["HSE06 single point with band energies (10 atoms, 60 k-points, bands at 5 k-points): 22 s on 16 vCPUs (AMD EPYC).", "r²SCAN+rVV10 single point with independent-particle optics (10 atoms, 108 k-points, 112 bands, k·p interpolation between the k-points): 65 s on 4 vCPUs (AMD EPYC).", "r²SCAN+rVV10 single point with independent-particle optics (10 atoms, 108 k-points, 1 k-point for the optics, 17 empty bands): 39 s on 4 vCPUs (AMD EPYC).", "Together these used 13 vCPU-minutes."]}}